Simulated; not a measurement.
{"property": "binding of a point defect to a dislocation", "host": "GaP", "host_structure": "zinc-blende", "dislocation": "30° Shockley partial", "burgers_vector": "1/6⟨112⟩, 2.23 Å long", "line": "⟨110⟩", "glide_plane": "{111}", "core": "Ga core", "form": "glide set, with its core atoms paired along the line", "defect": "Sb in place of P", "series": ["Substitutes for P, and its vacancy, at the 30° Shockley partial (Ga core) in GaP, by defect", "Sb in place of P at the dislocations of GaP, by dislocation"], "definition": "The defect's energy in the perfect crystal less that at its best place found at the core, each over the same cell without it, so that a positive value means attraction. The defect is defined by the atoms added and removed, and may take any shape. The main value has the Fermi level at the middle of each method's own gap, and on each side the charge that HSE06 makes stable there, among those found. The cores' own bands keep their filling.", "cell": "A periodic cell of 576 atoms, 15.4 Å long along the line, has two straight dislocations of opposite sign, joined by a ribbon of intrinsic stacking fault. Each lies 19 Å from the nearest other, and the cell was strained to cancel its mean stress, except along the line. The two cores are chemically unlike, and can carry opposite charges, which shifts each one's electrostatic potential. One dislocation takes the defect.", "method": "Plane-wave PAW DFT in our DFT code, at 0 K, with no vibrations or spin–orbit coupling. Every run has a cutoff of 330 eV (the middle of its fade, and below the program's default for many elements) and Gaussian smearing of 0.01 eV. r²SCAN relaxed the structures, at its own lattice. The values in HSE06 and a dielectric-dependent r²SCAN hybrid (10.7% exact exchange, which is 1/ε∞ in r²SCAN) are single points on those. Each supercell's energy follows our DFT code's search for lower electronic states, magnetic ones included. The reference is a perfect supercell of 576 atoms with the same length along the line. Forces are under 0.02 eV/Å, at the k-point (¼, ¼, ¼). Charged cells have Kumagai and Oba's correction, with r²SCAN's static permittivity (a mean of 11.4), and the two cells are aligned by the potential at the atoms farthest from the cores. A charge counts only where our own test finds its carriers bound to the defect, and not spread through the cell or along a core. A carrier that only a hybrid's own relaxation would trap is missed.", "search": "At the core the learned potential PET-MAD made 68 relaxations, from unlike sites and from random leaps. At each charge of the main search another learned potential relaxed 48 starts. DFT relaxed 17 structures: the lowest of those and some sites picked for their strain or bonding, and at other charges its own lowest and some with a bond opened. The perfect crystal was searched likewise, with 3 in DFT.", "known_errors": "This kind of calculation missed its small check against measurements. In Si, r²SCAN binds neutral O 44% and neutral B 90% more strongly than measured, and neutral Au 53% more weakly, though measurements average over sites. A weaker check of sites, mostly against images of nitride alloys, passed with 9 of 10: in eight cases in GaN, AlN and diamond (four from one experiment) r²SCAN puts the solute on the observed side of the core, as its size alone would, and in GaN it picks the dislocation that gathers more Al, but not the one that gathers more Mg. Binding energies in other hosts, and the charge levels, are unchecked. In 15 repeats, a cell with 1.8 times the atoms changed r²SCAN's binding by 0.025 eV (3%) on average, and by up to 0.08 eV (20%) for a charged dopant in GaAs. In 5, a longer line changed it by 0.016 eV (1%) on average. In 29 random cases, two searches from different seeds, one twice as wide and neither with exchanges of atoms, gave main values within 0.05 eV in 25. For a vacancy and an interstitial in SiC they differed by 0.6 and 0.7 eV (19 and 66%). In 6 cases the energy at some charge differed by over 0.1 eV, so the other charges and the levels are less sure. On 67 bindings in 14 semiconductors, r²SCAN in VASP differed by 0.024 eV (2%) on average, and at most by 0.18 eV (43%), for Cu in InP. That leaves out five in which VASP ended in another spin state, and those in which it gave no value. In 58 tests of r²SCAN, PBEsol and RPBE on small cells, these settings gave forces within 0.5% of those at 600 eV with the default cores.", "charge": {"at_the_core": 0, "in_the_perfect_crystal": 0}, "binding_energy_eV": {"r²SCAN": 0.4, "HSE06": 0.4, "dielectric-dependent r²SCAN hybrid": 0.41}, "agreement": "All find attraction. They span 0.01 eV, or 2% of their mean size.", "by_charge": {"+2": {"r²SCAN at the core": "4 Ga at 2.54–2.63 Å, 0.0 μB, but not stable while the clean core is neutral, so the core itself may hold these carriers", "r²SCAN in the perfect crystal": "leaves holes in a band"}, "+1": {"r²SCAN at the core": "4 Ga at 2.54–2.64 Å, 1.0 μB, but not stable while the clean core is neutral, so the core itself may hold these carriers", "r²SCAN in the perfect crystal": "not calculated"}, "0": {"r²SCAN at the core": "4 Ga at 2.54–2.64 Å, 0.0 μB", "r²SCAN in the perfect crystal": "4 Ga at 2.55–2.56 Å, 0.0 μB", "binding_eV": {"r²SCAN": 0.4, "HSE06": 0.4}}, "−2": {"r²SCAN at the core": "changes the other dislocation's bonds, probably by passing carriers to it", "r²SCAN in the perfect crystal": "leaves electrons in a band"}}, "charge_levels": {"about": "Transitions between the charges that count, in eV above the perfect crystal's valence edge, so with no shallow, hydrogen-like ones. HSE06 has only the charges that r²SCAN makes stable, or nearly so, in or near its gap, at the core or in the crystal. The core's are given only within the window in which the clean core stays neutral, as judged by the clean array's bands and by opening a bond to trap two carriers.", "r²SCAN": {"crystal's_gap": 1.85, "in_the_perfect_crystal": "none found", "window": [0.42, 1.47], "at_the_core": "none found", "binding_eV_with_the_Fermi_level_at_the_window's_ends": [0.43, 0.4]}, "HSE06": {"crystal's_gap": 2.23, "in_the_perfect_crystal": "none found", "window": [0.71, 1.96], "at_the_core": "none found", "binding_eV_with_the_Fermi_level_at_the_window's_ends": [0.42, 0.4]}}, "by_place": {"about": "r²SCAN's binding at each unlike place that it relaxed, with the charge 0 there and in the perfect crystal.", "columns": ["x from the core's middle (Å)", "y", "the clean site's volume (% over the crystal's)", "nearest atoms", "binding (eV)"], "rows": [[-0.4, -3.3, 4.5, "4 Ga at 2.54–2.64 Å", 0.4], [-0.4, -3.3, 5.6, "4 Ga at 2.54–2.64 Å", 0.39], [1.9, -0.2, 8.5, "4 Ga at 2.56–2.61 Å", 0.28], [8.5, -9.8, 0.0, "4 Ga at 2.55–2.56 Å", 0.01, "between the dislocations"], [2.2, -0.3, 0.2, "4 Ga at 2.53–2.57 Å", -0.06], [-1.0, 6.2, -2.5, "4 Ga at 2.52–2.55 Å", -0.23]]}, "structures_in_r²SCAN": {"about": "Of the main states. Atoms are given in Å from the guest, with z along the line, and at the core y normal to {111}. The crystal's nearest neighbours are 2.36 Å apart. A Löwdin charge depends on its basis, and suits only a comparison of the two places.", "clean_core": {"period_ang": 7.71, "in_7.71_ang_of_line": {"rings_of_3_4_5_or_7_atoms": {"5": 3}, "atoms_without_their_four_usual_neighbours": {"Ga bonded to 1 Ga and 3 P": 2}}, "shortest_and_longest_bonds_ang": {"Ga–P": [2.32, 2.46], "Ga–Ga": [2.48, 2.48]}, "least_and_greatest_bond_angle_deg": [88, 128]}, "at_the_core": {"ang_from_the_core's_middle": 3.3, "side": "away from the extra half-plane (stretched)", "clean_site's_Voronoi_volume_percent_over_the_crystal's": 4.5, "clean_site's_neighbours": {"Ga": 4}, "electron's_potential_energy_at_the_clean_site_over_the_far_atoms'_eV": 0.0, "nearest_atoms": "4 Ga at 2.54–2.64 Å", "ang_off_its_site": 0.06, "host_atoms_that_moved_over_0.3_bonds": 0, "Lowdin_charge_e": 0.2, "moment_added_to_the_cell_muB": 0.0, "atoms": ["Sb 0.00 0.00 0.00", "Ga -1.31 0.79 2.03", "Ga -0.04 -2.59 0.14", "Ga 2.46 0.74 0.51", "Ga -1.36 0.77 -2.12", "P 3.44 -0.13 -1.47", "P -1.42 3.11 1.56", "P -0.04 -0.03 -3.86", "P 1.09 -3.30 -1.77", "P -0.04 -0.03 3.94", "P -3.51 -0.10 1.88", "P -2.31 -3.29 0.05", "P 1.08 -3.29 2.13", "P -3.54 -0.12 -2.03", "Ga 0.55 4.02 0.54", "Ga 2.24 0.72 -3.36", "P 2.64 3.06 0.89", "P -1.61 3.08 -2.35", "P 3.42 -0.13 2.46"]}, "in_the_perfect_crystal": {"nearest_atoms": "4 Ga at 2.55–2.56 Å", "ang_off_its_site": 0.0, "host_atoms_that_moved_over_0.3_bonds": 0, "Lowdin_charge_e": 0.22, "moment_added_to_the_cell_muB": 0.0, "relaxation_volume_from_the_cell's_pressure_ang3": 14.6, "atoms": ["Sb 0.00 0.00 0.00", "Ga -1.21 0.85 2.08", "Ga -1.21 0.85 -2.08", "Ga 0.00 -2.56 0.00", "Ga 2.41 0.85 0.00", "P 0.00 0.00 3.90", "P 0.00 0.00 -3.90", "P 3.39 0.00 1.95", "P 1.13 -3.20 1.95", "P 3.39 0.00 -1.95", "P 1.13 -3.20 -1.95", "P 2.26 3.19 0.00", "P -2.26 -3.20 0.00", "P -1.13 3.20 1.96", "P -1.13 3.20 -1.96", "P -3.39 0.00 1.96", "P -3.39 0.00 -1.96"]}}, "run_times": ["r²SCAN relaxation of the host alone in the dipole's cell, with a search for lower electronic states, in our DFT code (576 atoms): 46 s on one H200.", "a search of a defect's sites and shapes, with the learned potential PET-MAD, 2 runs (576 atoms): 164 to 187 s each on 16 vCPUs (Intel Xeon).", "r²SCAN relaxation of the defect in the dipole's cell, with a search for lower electronic states, in our DFT code, 17 runs (576 atoms): 42 to 271 s each on one H100.", "relaxations with a learned potential, and not DFT, 7 runs (576 atoms): 4 to 9 s each on one shared H100.", "r²SCAN relaxation of the host after the guest has left, in the dipole's cell, with a search for lower electronic states, in our DFT code (576 atoms): 57 s on one H100.", "HSE06 single point of the defect in the dipole's cell, with a search for lower electronic states, in our DFT code, 2 runs (576 atoms): 88 to 89 s each on one H100.", "HSE06 single point of the host alone in the dipole's cell, with a search for lower electronic states, in our DFT code (576 atoms): 86 s on one H100.", "r²SCAN relaxation of carriers that the clean core traps, in the dipole's cell, with a search for lower electronic states, in our DFT code, 2 runs (576 atoms): 43 to 76 s each on one H100.", "HSE06 single point of carriers that the clean core traps, in the dipole's cell, with a search for lower electronic states, in our DFT code (576 atoms): 87 s on one H100.", "dielectric-dependent r²SCAN hybrid single point of the defect in the dipole's cell, with a search for lower electronic states, in our DFT code (576 atoms): 117 s on one H100.", "dielectric-dependent r²SCAN hybrid single point of the host alone in the dipole's cell, with a search for lower electronic states, in our DFT code (576 atoms): 116 s on one H200.", "r²SCAN relaxation of the host alone in the perfect supercell, with a search for lower electronic states, in our DFT code (576 atoms): 35 s on one H200.", "r²SCAN relaxation of the defect in the perfect supercell, with a search for lower electronic states, in our DFT code, 3 runs (576 atoms): 42 to 52 s each on one H100.", "HSE06 single point of the defect in the perfect supercell, with a search for lower electronic states, in our DFT code (576 atoms): 90 s on one H100.", "HSE06 single point of the host alone in the perfect supercell, with a search for lower electronic states, in our DFT code (576 atoms): 79 s on one H200.", "dielectric-dependent r²SCAN hybrid single point of the defect in the perfect supercell, with a search for lower electronic states, in our DFT code (576 atoms): 122 s on one H100.", "dielectric-dependent r²SCAN hybrid single point of the host alone in the perfect supercell, with a search for lower electronic states, in our DFT code (576 atoms): 112 s on one H200."]}